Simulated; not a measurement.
{"formula": "K2Cu2OsO6", "space_group": "R-3m", "property": "Mössbauer parameters", "of": {"nucleus": "189Os"}, "method": {"name": "r²SCAN", "program": "dft", "known_error": "These runs use's own PAW data, which differ from the ground state's."}, "notes": ["The isomer shift is against a source of ¹⁸⁹Ir, from the density at the nucleus by a straight line that is fitted to the measured shifts of 5 sites. So few sites, none of them in an alloy, make the known error itself unsure, and three of them are complex ions, which we calculated in salts of our own choice. We haven't compared this nucleus's calculated couplings with measured ones.", "Spin–orbit coupling is left out, which can move the gradients at and beside Os. In our tests it moved some heavy elements' by next to nothing, and Bi's in Bi₂Se₃ by over half.", "The remaining notes are on the crystal's structure and ground state.", "The ground state's two gaps alone don't show whether spin–orbit coupling has inverted the bands.", "r²SCAN+U puts Cu's and Ag's filled d levels too high, so such a compound's gap is typically 0.8 to 1.5 eV too narrow, and can close.", "With spin–orbit coupling a gap in r²SCAN+U is usually too narrow, unless the bands are inverted, so it needn't be nearer the real one than the gap without."], "values": {"sites": {"Os": {"isomer_shift_mm_per_s": -1.81, "quadrupole_coupling_mm_per_s": 0.37, "Vzz_1e21_V_per_m2": 0.51, "asymmetry": 0, "Vzz_axis": "along c"}}}, "structure": {"cell": {"a": 5.832, "c": 15.667}, "sites": [["K", "6c", 0, 0, 0.2204], ["Cu", "6c", 0, 0, 0.4133], ["Os", "3a", 0, 0, 0], ["O", "18h", 0.1486, 0.8514, 0.0705]], "relaxed_in": "r²SCAN+U (U = 3 eV on Cu)", "starting_structure": "a calculated one from the Alexandria database"}, "ground_state": {"method": "r²SCAN+U", "program": "dft", "energy_above_hull_meV_per_atom": 93, "magnetic_order": "none"}, "notes_on_the_results": {"notes": ["The parameters are for atoms at rest. Velocities are for the γ ray of 36.2 keV. They are calculated without the U, on the structure that r²SCAN+U gave. The coupling is eQVzz, for the ground level's tabulated quadrupole moment Q of +860 mb (Stone, IAEA, INDC(NDS)-0833, 2021).", "By Löwdin's projections in the DFT code, Os's d orbitals hold 5.50 electrons, and dxy + dx²−y² − (dxz + dyz)/2 − dz² is +0.04, with z along the axis of Vzz. These counts move charge from anions to cations, so they compare only between sites with like neighbours, and to about 0.03 electron. A positive imbalance makes Vzz more positive, but uneven p orbitals, which aren't counted, often outweigh it."]}, "run_times": {"this_property": ["r²SCAN single point with electric field gradients (11 atoms, 320 k-points): 10 s on 4 vCPUs (Intel Xeon).", "r²SCAN single point, 2 runs (11 atoms): 5 s (4×4×4 k-mesh) and 17 s (320 k-points) on 4 vCPUs (Intel Xeon).", "r²SCAN single point (11 atoms, 320 k-points): 13 s on 4 vCPUs (Intel Xeon).", "Together these used 3.0 vCPU-minutes."]}}